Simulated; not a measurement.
{"material": "amorphous SiO₂/largely crystalline HfO₂ with an oxide layer of Pa, at 3.6×10¹⁴ cations/cm²", "family": "thinner and thicker dipole layers between amorphous silica and largely crystalline hafnia", "design": {"dopant": "Pa", "codopant": null, "share": 50, "cations": 4}, "added_cations_1e14_per_cm2": {"Pa": 3.63}, "method": "Learned potentials made this structure. NEP89 quenched the two films, and PET-MAD relaxed them, and then, with every mass set to 25 u, melted the middle of the stack at 5000 K, held it at 3200 K for 4.5 ps, cooled it to 1400 K in 9 ps and then to 100 K, and relaxed it. r²SCAN at 500 eV (PAW, Γ point, dipole correction) then relaxed it for up to 12 steps, towards 0.12 eV/Å. Atoms tagged 0 stayed where the potentials put them, and those tagged 2 moved as one body. The undoped stacks' and crystalline oxides' values were calculated beforehand in the DFT code, with the same PAW files. A threshold shift is the vacuum step of a blank, which is the same stack with a layer of HfO₂, less this stack's. The blank's layer has as many cations as this one. What HSE06 adds to the blank is taken from a blank with eight. No cell was tested for whether bonds still join the silica to the hafnia.", "check_against_measurements": "At this dose the method failed its check. With La, Al and Y, mean shifts from the blank were 0.165 V off, where predicting no shift gives 0.166, though the three came out in the measured order. From the stack with no layer, which wasn't the check's zero, they were 0.05 V off. The measured values were interpolated or scaled from other doses, and the other elements and quantities are unchecked at this one. No measured shift was compared for Pa.", "limits": "There is no silicon channel, gate metal or fixed charge, and the layer was put at the interface by hand. The potentials have no explicit long-range electrostatics. PET-MAD's energies favour large dipoles more than r²SCAN's do, so it probably exaggerates differences between layers. The slab's free faces can set its gap. The melt's height is fixed by an assumed volume for each oxide, which the added thickness mostly repeats.", "note": "This is one small glass. Its step scatters from glass to glass by 0.6 to 1.2 V, depending on the layer, so only the mean of many is a prediction. A state's shares are as the DFT code divides it among the atoms, and another division would give other shares.", "zero_of_the_shifts": "The blank only adds HfO₂ to HfO₂, which should shift nothing, yet its vacuum step lies 0.21 ± 0.05 V from that of the stack with no layer, for an unknown cause. So the zero of these shifts is unsure by about that much, and those from the blank were mostly more negative than the measured ones.", "threshold_shift_of_all_cells_V": {"mean": -0.233, "standard_error": 0.067, "cells": 126, "mean_from_the_stack_with_no_layer": -0.027}, "r2SCAN": {"vacuum_step_hafnia_less_silica_eV": -1.444, "slab_gap_eV": 2.871, "highest_filled_state_shares": {"Si": 0.03, "O": 0.96, "Hf": 0.01, "Pa": 0.0}, "lowest_empty_state_shares": {"Si": 0.0, "O": 0.12, "Hf": 0.01, "Pa": 0.87}, "threshold_shift_V": 0.778, "largest_force_left_eV_per_angstrom": 0.099, "dopants": {"Pa": {"effective_coordination_number": 5.53, "oxygen_bond_angstrom": 2.196, "share_of_its_oxygens_on_Si": 0.0, "share_of_its_oxygens_on_Hf": 0.95}}, "Si_O_Si_bridges": 43, "oxygens_on_one_Si": 10, "O_O_bonds": 0}, "structure_from_the_learned_potentials": {"cell_angstrom": [10.5, 10.5, 28.0], "elements": "Si O Si O O O O O O Si O O Si O O O Si O O O Si O O O Si O O O O O Si O Si Si Si Si Si Si O O O O O Si Si O O O Si O O Si O Si Si O O Si O Si O O O O Si O O O O O Si O O O O Hf O O O O Hf O O Hf O Hf Hf O O O O O Hf O Hf O Hf O Hf Hf Hf O Hf O Hf O Hf O Hf O O Hf O O Hf O Hf O O O O O O Hf Hf Hf Hf O O O O Hf O O O O O O O O O Hf O O O Pa O O O O Pa O O Pa O O O Pa", "tags": "11010110011110111000000011111010111100011100100100101001100110111001000112222112122212121111211211121212221122211211221112111221122222221111221211111111111111", "positions_angstrom": [[6.556, 4.709, 12.959], [8.937, 4.571, 11.15], [9.562, 9.841, 6.468], [10.029, 6.815, 12.36], [8.583, 8.67, 5.86], [9.527, 2.282, 12.431], [1.538, 1.948, 12.328], [3.155, 3.699, 8.023], [9.185, 4.072, 5.763], [2.24, 5.696, 12.788], [1.274, 10.329, 9.675], [0.007, 9.309, 11.795], [7.828, 8.34, 9.683], [2.905, 9.26, 7.756], [3.564, 8.944, 10.37], [5.666, 3.423, 9.73], [2.358, 9.128, 9.3], [1.441, 1.63, 7.459], [7.373, 2.01, 5.943], [2.531, 6.176, 7.473], [7.741, 3.559, 6.394], [5.068, 5.57, 7.753], [2.299, 7.861, 5.532], [6.284, 1.317, 8.214], [0.279, 1.831, 13.356], [1.387, 2.954, 9.798], [9.263, 9.067, 9.507], [3.597, 3.153, 11.282], [5.556, 4.034, 17.065], [8.574, 0.166, 7.485], [6.302, 9.482, 12.205], [7.752, 3.458, 8.05], [3.558, 8.298, 11.893], [6.877, 2.581, 9.097], [4.65, 4.226, 10.69], [8.442, 3.074, 11.576], [7.122, 0.737, 6.958], [2.515, 6.272, 5.856], [0.587, 4.054, 7.479], [2.571, 9.005, 12.956], [6.067, 4.65, 14.461], [3.775, 5.343, 9.889], [2.121, 0.061, 5.555], [1.067, 1.28, 5.89], [8.802, 6.118, 11.672], [4.037, 5.784, 5.379], [10.129, 0.573, 5.556], [1.219, 7.973, 9.675], [3.575, 5.255, 8.307], [0.416, 9.106, 6.98], [5.499, 5.049, 11.798], [7.108, 8.424, 6.559], [7.746, 5.891, 13.021], [5.492, 5.781, 6.192], [1.964, 9.177, 6.43], [6.893, 9.275, 10.667], [5.113, 8.368, 12.381], [1.657, 3.068, 8.195], [7.347, 8.009, 8.118], [1.965, 3.15, 11.313], [8.038, 6.929, 10.489], [6.373, 9.893, 6.4], [3.018, 6.766, 11.846], [1.435, 4.595, 11.881], [0.198, 9.182, 10.223], [0.985, 2.749, 5.181], [1.237, 5.369, 5.307], [7.917, 2.22, 10.301], [6.233, 7.219, 5.926], [6.572, 4.59, 5.866], [0.334, 4.105, 5.878], [7.462, 9.289, 13.356], [3.431, 9.62, 17.906], [2.279, 8.161, 20.999], [0.516, 3.227, 22.814], [4.028, 7.047, 21.285], [5.774, 5.64, 20.8], [0.446, 1.524, 19.222], [0.584, 2.746, 14.66], [7.532, 0.42, 22.751], [9.286, 0.412, 18.559], [4.024, 3.231, 22.812], [0.523, 0.418, 22.756], [4.022, 1.796, 21.287], [9.62, 6.591, 16.889], [0.528, 7.044, 21.292], [9.405, 5.65, 18.704], [7.52, 3.23, 22.81], [7.628, 6.798, 19.124], [9.136, 9.818, 16.699], [3.995, 6.772, 19.083], [7.038, 6.522, 16.257], [9.271, 4.38, 22.387], [5.651, 1.334, 17.129], [2.264, 5.598, 18.591], [2.267, 0.384, 20.802], [0.176, 8.319, 16.803], [8.762, 4.248, 15.633], [2.076, 0.346, 18.753], [2.27, 4.379, 22.387], [0.679, 8.323, 13.384], [5.772, 2.912, 20.992], [8.677, 10.092, 14.731], [4.021, 5.671, 22.753], [0.518, 1.794, 21.285], [4.035, 8.479, 22.814], [3.979, 2.697, 17.569], [5.597, 8.384, 17.479], [5.773, 4.381, 22.381], [7.528, 8.48, 22.812], [5.779, 8.164, 20.99], [5.43, 0.972, 14.53], [2.17, 1.652, 17.174], [9.271, 5.64, 20.806], [0.799, 3.022, 16.599], [0.475, 4.413, 18.098], [9.281, 9.632, 22.383], [9.282, 8.162, 20.998], [3.57, 4.094, 18.885], [4.363, 6.359, 16.186], [7.68, 9.592, 18.914], [0.533, 8.477, 22.819], [1.485, 6.54, 13.942], [4.199, 4.544, 15.217], [8.539, 6.159, 15.175], [7.524, 1.796, 21.281], [5.781, 9.629, 22.382], [9.558, 8.108, 14.805], [3.965, 1.38, 19.161], [5.776, 0.387, 20.8], [7.519, 5.672, 22.759], [7.528, 7.047, 21.286], [4.025, 0.42, 22.755], [2.269, 2.908, 21.002], [9.277, 0.387, 20.795], [2.264, 5.636, 20.804], [0.545, 6.754, 19.24], [7.913, 4.316, 18.317], [1.983, 7.161, 17.161], [4.324, 2.485, 15.206], [0.522, 5.669, 22.764], [2.28, 9.629, 22.387], [7.594, 1.626, 18.939], [9.27, 2.914, 20.994], [10.323, 0.352, 13.95], [3.492, 8.365, 16.157], [7.369, 1.143, 15.105], [7.194, 3.271, 12.602], [0.527, 9.563, 18.387], [9.52, 1.953, 17.066], [7.544, 2.894, 16.889], [2.605, 4.148, 16.535], [1.458, 8.994, 15.431], [5.833, 10.222, 18.567], [4.663, 9.821, 15.218], [3.341, 4.812, 13.556], [5.654, 0.436, 12.624], [5.861, 6.257, 18.019]]}, "structure_after_r2SCAN": {"cell_angstrom": [10.5, 10.5, 28.0], "elements": "Si O Si O O O O O O Si O O Si O O O Si O O O Si O O O Si O O O O O Si O Si Si Si Si Si Si O O O O O Si Si O O O Si O O Si O Si Si O O Si O Si O O O O Si O O O O O Si O O O O Hf O O O O Hf O O Hf O Hf Hf O O O O O Hf O Hf O Hf O Hf Hf Hf O Hf O Hf O Hf O Hf O O Hf O O Hf O Hf O O O O O O Hf Hf Hf Hf O O O O Hf O O O O O O O O O Hf O O O Pa O O O O Pa O O Pa O O O Pa", "tags": "11010110011110111000000011111010111100011100100100101001100110111001000112222112122212121111211211121212221122211211221112111221122222221111221211111111111111", "positions_angstrom": [[6.586, 4.657, 12.813], [8.97, 4.463, 11.013], [9.562, 9.841, 6.468], [10.136, 6.68, 12.164], [8.583, 8.67, 5.86], [9.549, 2.13, 12.222], [1.561, 1.788, 12.263], [3.155, 3.699, 8.023], [9.185, 4.072, 5.763], [2.145, 5.637, 12.69], [1.222, 10.346, 9.643], [0.103, 9.241, 11.773], [7.816, 8.284, 9.661], [2.905, 9.26, 7.756], [3.447, 9.01, 10.441], [5.62, 3.401, 9.649], [2.316, 9.156, 9.28], [1.441, 1.63, 7.459], [7.373, 2.01, 5.943], [2.531, 6.176, 7.473], [7.741, 3.559, 6.394], [5.068, 5.57, 7.753], [2.299, 7.861, 5.532], [6.284, 1.317, 8.214], [0.242, 1.706, 13.219], [1.383, 2.905, 9.784], [9.206, 9.1, 9.561], [3.606, 3.085, 11.25], [5.399, 3.901, 16.785], [8.574, 0.166, 7.485], [6.19, 9.281, 12.126], [7.752, 3.458, 8.05], [3.457, 8.234, 11.892], [6.853, 2.575, 9.06], [4.624, 4.179, 10.634], [8.456, 2.986, 11.464], [7.122, 0.737, 6.958], [2.515, 6.272, 5.856], [0.587, 4.054, 7.479], [2.652, 8.839, 13.173], [6.068, 4.676, 14.31], [3.74, 5.331, 9.896], [2.121, 0.061, 5.555], [1.067, 1.28, 5.89], [8.869, 6.009, 11.525], [4.037, 5.784, 5.379], [10.129, 0.573, 5.556], [1.176, 7.988, 9.566], [3.575, 5.255, 8.307], [0.416, 9.106, 6.98], [5.552, 5.014, 11.66], [7.108, 8.424, 6.559], [7.799, 5.812, 12.86], [5.492, 5.781, 6.192], [1.964, 9.177, 6.43], [6.786, 9.128, 10.606], [5.035, 8.119, 12.287], [1.657, 3.068, 8.195], [7.347, 8.009, 8.118], [1.974, 3.03, 11.289], [8.092, 6.849, 10.387], [6.373, 9.893, 6.4], [2.647, 6.829, 11.699], [1.395, 4.433, 11.9], [0.178, 9.171, 10.183], [0.985, 2.749, 5.181], [1.237, 5.369, 5.307], [7.868, 2.131, 10.237], [6.233, 7.219, 5.926], [6.572, 4.59, 5.866], [0.334, 4.105, 5.878], [7.359, 9.091, 13.252], [3.22, 9.47, 17.572], [2.07, 8.027, 20.683], [0.307, 3.093, 22.498], [3.819, 6.913, 20.969], [5.564, 5.507, 20.484], [0.269, 1.412, 18.898], [0.462, 2.718, 14.458], [7.323, 0.286, 22.435], [9.102, 0.253, 18.29], [3.815, 3.097, 22.496], [0.313, 0.284, 22.44], [3.812, 1.662, 20.971], [9.418, 6.431, 16.669], [0.319, 6.91, 20.976], [9.188, 5.461, 18.432], [7.31, 3.096, 22.494], [7.441, 6.676, 18.852], [8.966, 9.614, 16.512], [3.757, 6.643, 18.833], [6.84, 6.409, 16.165], [9.061, 4.246, 22.071], [5.466, 1.224, 16.801], [2.091, 5.451, 18.289], [2.057, 0.25, 20.486], [0.029, 8.104, 16.707], [8.614, 4.133, 15.516], [1.894, 0.205, 18.442], [2.06, 4.245, 22.071], [0.634, 8.145, 13.325], [5.562, 2.778, 20.676], [8.594, 9.96, 14.567], [3.811, 5.537, 22.437], [0.308, 1.66, 20.969], [3.825, 8.345, 22.498], [3.805, 2.579, 17.278], [5.362, 8.162, 17.4], [5.564, 4.247, 22.065], [7.318, 8.346, 22.496], [5.569, 8.03, 20.674], [5.304, 0.807, 14.416], [2.004, 1.52, 16.876], [9.062, 5.506, 20.49], [0.614, 2.879, 16.397], [0.301, 4.267, 17.877], [9.072, 9.498, 22.067], [9.072, 8.028, 20.682], [3.474, 3.997, 18.6], [4.186, 6.205, 16.032], [7.414, 9.511, 18.64], [0.323, 8.343, 22.503], [1.458, 6.38, 13.96], [4.139, 4.452, 14.987], [8.291, 6.038, 15.032], [7.314, 1.662, 20.965], [5.571, 9.495, 22.066], [9.453, 7.942, 14.617], [3.773, 1.232, 18.847], [5.566, 0.253, 20.484], [7.31, 5.538, 22.443], [7.318, 6.913, 20.97], [3.815, 0.286, 22.439], [2.06, 2.774, 20.686], [9.067, 0.253, 20.479], [2.055, 5.502, 20.488], [0.313, 6.666, 18.894], [7.64, 4.188, 18.115], [1.82, 6.992, 16.88], [4.201, 2.397, 14.876], [0.313, 5.535, 22.448], [2.07, 9.496, 22.071], [7.419, 1.524, 18.598], [9.061, 2.78, 20.678], [10.247, 0.278, 13.87], [3.296, 8.181, 15.811], [7.266, 1.005, 14.897], [7.236, 3.214, 12.525], [0.325, 9.426, 18.22], [9.344, 1.778, 16.782], [7.382, 2.737, 16.662], [2.458, 4.02, 16.272], [1.274, 8.895, 15.341], [5.561, 10.048, 18.252], [4.652, 9.634, 15.166], [3.464, 4.939, 13.287], [5.504, 0.214, 12.526], [5.652, 6.012, 17.896]]}, "run_times": ["melt and quench of 2 cells with the learned potential PET-MAD, 64 runs (158 atoms): 2,570 to 5,644 s each on 4 vCPUs (AMD EPYC, Intel Xeon).", "r²SCAN relaxation, 128 runs (158 atoms): 248 to 4,506 s each on 16 vCPUs (AMD EPYC, Intel Xeon).", "HSE06 single point, 4 runs (158 atoms): 393 to 903 s each on 16 vCPUs (AMD EPYC, Intel Xeon)."]}